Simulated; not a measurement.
{"compound": "Zn2(C7H21N2SSi2)2(Me)2", "formula": "C16H48N4S2Si4Zn2", "g_per_mol": 603.8, "ligands_with_charges_guessed_from_their_bond_lengths": {"C7H21N2SSi2": "C[S+]([N-][Si](C)(C)C)[N-][Si](C)(C)C, bound by 2 N to 2 metal atoms", "Me": "[CH3-], bound by 1 C"}, "crystal": "The start is a measured structure (at 100 K, Bayram et al., 2015, doi:10.1021/acs.organomet.5b00407; COD 4086223). As it's used here, it's in P2_1/c and is made of molecules, with 4 C16H48N4S2Si4Zn2 in a primitive cell.", "method": "Plane-wave PAW DFT in VASP 6.6.1, at 520 eV, without spin–orbit coupling. rev-vdW-DF2 relaxed the crystal, with its cell and in its starting symmetry unless a mode at Γ proved clearly unstable, and the free molecule. r²SCAN-D4, r²SCAN+rVV10 and, in all but the dearest crystals, PBE0-D4 are single points on those structures. The compound is taken to stay this crystal and to evaporate whole: melting, other crystal forms, the loss of a ligand and decomposition weren't calculated, so a value doesn't show that it can be sublimed. Each molecule is in a cube that keeps it over 9 Å from its images, with a dipole correction. The crystal's k-mesh is 2×1×1 for its energies, in a primitive cell of 9.4×17.8×20.2 Å, and repeats over at least 10.5 Å for its relaxation. PBE0's exact exchange is cut off at 7 Å in both phases. No other size of molecule was tried in the vapour. Its vibrations weren't calculated, so it has no vapour pressure, and the crystal's stability is untested.", "known_errors": ["In a check against measurements, rev-vdW-DF2 met our marks for enthalpies and temperatures, but missed our mark for changes between like compounds. They're mostly halides, carbonyls, cyclopentadienyls and β-diketonates, with no amide or alkoxide. Some vibrations, single points and gases' shapes were redone after its first scores.", "On 69 measured crystals the enthalpy's mean error was 13% in rev-vdW-DF2, 13% in r²SCAN-D4, 19% in r²SCAN+rVV10 and 11% in PBE0-D4, with biases of +8%, +3%, +17% and +3%. Part of that is the measurements', as two of one compound differ by 13% on average, in the 39 that have several. In rev-vdW-DF2 the change between 92 like pairs was off by 14 kJ/mol (81% of its mean size), with the right sign in 40 of the 53 changes of 10 kJ/mol or more.", "On 29, the kelvins at which a measured pressure is reached were off by 8%, 12%, 8% and 12%, in that order of methods, and the pressures by a mean 1.0, 1.6, 1.0 and 1.7 powers of ten. For the 16 metal-organics, hypothetical packings included, log10 of the calculated pressure over the measured one averaged +1.2, +1.9, +0.1 and +2.4, and 9 M(acac)3's entropies of sublimation were 12 to 20% too high, which r²SCAN+rVV10's high enthalpies offset.", "Hypothetical packings were off by 24% in 25 enthalpies and 15% in 6 temperatures, in rev-vdW-DF2. The worst temperature, ZrBr4's, was off by -44%.", "A second DFT program, our DFT code, repeated 44 early crystals' static energies on the same structures. It differed by a mean 1.5% in r²SCAN+rVV10, but was always lower in rev-vdW-DF2: by 4 to 7% for compounds with carbon, and by up to 18% for halides.", "In small crystals, 680 eV (six tested) or finer grids (five) moved the static energies by 0.6% at most. Another 3 Å on the least vacuum and the mesh's least repeat (eleven) moved them by up to 0.3%, or 2% in SbI3. A larger cell for the vibrations moved six crystals' entropies by up to 1.6%, and their lowest optical modes by up to 7%, but in 39 whose first cell had forces of over 0.04 eV/Å it moved the entropy by up to 6%, and in 17 of those a low mode by 10 to 58%. ", "For a random 30 early molecules of over 35 atoms, a longer search of the gas's shapes, from another seed, gained at most 0.6 kJ/mol (0.3% of the static energy). "], "spin": {"net_unpaired_electrons": "0", "about": "No other spin of the crystal's own molecule was calculated. The monomer's spin was chosen separately."}, "sublimation": [{"change": "Zn2(C7H21N2SSi2)2(Me)2, crystal → Zn2(C7H21N2SSi2)2(Me)2, gas", "static_energy_kJ_per_mol": {"rev-vdW-DF2": 138.6, "r²SCAN-D4": 120.9, "r²SCAN+rVV10": 135.9, "PBE0-D4": 123.1, "range": "17.7 kJ/mol, 14% of their mean size"}, "enthalpy_at_298_K_kJ_per_mol_guessed_as_2RT_less": {"rev-vdW-DF2": 133.7, "r²SCAN-D4": 116.0, "r²SCAN+rVV10": 130.9, "PBE0-D4": 118.2, "range": "17.7 kJ/mol, 14% of their mean size"}}, {"change": "1/2 Zn2(C7H21N2SSi2)2(Me)2, crystal → ZnC8H24N2SSi2 (the monomer), gas", "static_energy_kJ_per_mol": {"rev-vdW-DF2": 115.5, "r²SCAN-D4": 112.4, "r²SCAN+rVV10": 122.2, "PBE0-D4": 116.2, "range": "9.8 kJ/mol, 8% of their mean size"}, "enthalpy_at_298_K_kJ_per_mol_guessed_as_2RT_less": {"rev-vdW-DF2": 110.5, "r²SCAN-D4": 107.5, "r²SCAN+rVV10": 117.2, "PBE0-D4": 111.3, "range": "9.7 kJ/mol, 9% of their mean size"}}], "parts_of_the_first_static_energy_kJ_per_mol": {"parting_the_rigid_molecules_in_rev-vdW-DF2": 145.4, "their_relaxing_in_the_gas_in_rev-vdW-DF2": -6.8, "the_D4_term_of_r²SCAN-D4": 92.8, "the_D4_term_of_PBE0-D4": 143.8}, "in_rev-vdW-DF2": {"mean_bonds_Å": {"measured": {"Zn–N": 2.049, "Zn–C": 1.972}, "relaxed_crystal": {"Zn–N": 2.041, "Zn–C": 1.973}, "gas": {"Zn–N": 2.055, "Zn–C": 1.972}}, "crystal": {"density_g_per_cm3": 1.29, "short_contacts_between_molecules_Å": {"H···H": 2.16, "S···H": 2.94, "C···H": 2.84}, "space_group": "P2_1/c", "hall_symbol": "-P 2ybc", "cell_Å_and_degrees": [20.226, 9.427, 17.762, 90.0, 113.342, 90.0], "fractional_sites": "Zn 0.2128 0.9024 0.4864; Zn 0.2746 0.2154 0.5360; S 0.1451 0.1232 0.3629; S 0.3736 0.0097 0.5098; Si 0.1197 0.8463 0.2881; Si 0.0999 0.2246 0.4856; Si 0.3611 0.8976 0.6541; Si 0.4095 0.3011 0.4847; N 0.1742 0.9617 0.3658; N 0.1723 0.1702 0.4595; N 0.3184 0.9498 0.5495; N 0.3471 0.1717 0.4836; C 0.1995 0.2286 0.3244; C 0.3464 0.9158 0.4131; C 0.1590 0.7816 0.5328; C 0.3031 0.3276 0.6382; C 0.1129 0.9178 0.1864; C 0.1661 0.6693 0.3115; C 0.0267 0.8275 0.2878; C 0.0811 0.4175 0.4595; C 0.0176 0.1145 0.4285; C 0.1271 0.1954 0.5983; C 0.2983 0.9271 0.7071; C 0.3845 0.7041 0.6618; C 0.4441 0.0089 0.7063; C 0.4457 0.2638 0.4040; C 0.3582 0.4730 0.4624; C 0.4873 0.3094 0.5877; H 0.2566 0.2095 0.3629; H 0.1846 0.3406 0.3261; H 0.1857 0.1953 0.2607; H 0.2885 0.9337 0.3778; H 0.3584 0.8025 0.4269; H 0.3787 0.9588 0.3811; H 0.1909 0.6897 0.5662; H 0.1443 0.8426 0.5768; H 0.1088 0.7407 0.4851; H 0.2667 0.4188 0.6307; H 0.3582 0.3698 0.6572; H 0.3017 0.2627 0.6892; H 0.0845 0.8451 0.1353; H 0.1669 0.9370 0.1870; H 0.0834 0.0195 0.1726; H 0.2212 0.6752 0.3135; H 0.1360 0.5913 0.2639; H 0.1693 0.6283 0.3711; H 0.0301 0.7904 0.3481; H 0.9939 0.7501 0.2414; H 0.9974 0.9292 0.2745; H 0.0375 0.4584 0.4760; H 0.0652 0.4355 0.3932; H 0.1296 0.4815 0.4926; H 0.9950 0.1337 0.3620; H 0.0297 0.0004 0.4388; H 0.9754 0.1398 0.4510; H 0.1405 0.0833 0.6150; H 0.0820 0.2242 0.6154; H 0.1738 0.2608 0.6347; H 0.3289 0.9084 0.7734; H 0.2525 0.8529 0.6858; H 0.2769 0.0360 0.6996; H 0.3357 0.6397 0.6311; H 0.4097 0.6694 0.7263; H 0.4225 0.6799 0.6330; H 0.4320 0.1229 0.6949; H 0.4878 0.9820 0.6865; H 0.4647 0.9920 0.7730; H 0.4782 0.1656 0.4180; H 0.4810 0.3506 0.4005; H 0.4021 0.2518 0.3426; H 0.3174 0.4764 0.3989; H 0.3951 0.5634 0.4707; H 0.3306 0.4897 0.5043; H 0.4679 0.3336 0.6361; H 0.5268 0.3914 0.5896; H 0.5159 0.2070 0.6032"}, "gas": {"Zn2(C7H21N2SSi2)2(Me)2": {"search": "The learned potential OrbMol-v2 relaxed 32 shaken starts, with any groups turned, and no other isomer tried. DFT relaxed the shape that it has in the crystal's start, and the potential's lowest. They ended within 0.3 kJ/mol.", "ligand_atoms_at_bonding_distance": "Zn has 1 C and 2 N (×2)", "dipole_D": 3.03, "structure_Å": "Zn 1.658 0.009 0.340; Zn -1.257 1.080 -0.345; S -0.417 -0.753 2.243; S -0.177 -0.859 -2.237; Si 1.774 -2.677 2.288; Si -0.392 2.092 2.639; Si 1.649 1.319 -2.652; Si -3.093 -0.901 -2.274; N 0.775 -1.508 1.442; N -0.513 0.716 1.518; N 0.851 0.202 -1.521; N -1.572 -0.654 -1.433; C -1.922 -1.600 1.697; C 0.420 -2.477 -1.682; C 3.366 0.806 0.922; C -2.040 2.791 -0.937; C 0.760 -4.200 2.737; C 3.126 -3.149 1.074; C 2.521 -1.974 3.865; C -2.094 2.493 3.332; C 0.788 1.683 4.046; C 0.286 3.563 1.699; C 2.090 2.885 -1.724; C 3.203 0.516 -3.343; C 0.482 1.764 -4.059; C -3.209 0.107 -3.858; C -3.310 -2.722 -2.710; C -4.424 -0.375 -1.060; H -1.932 -1.611 0.598; H -2.784 -1.052 2.107; H -1.886 -2.618 2.112; H 0.423 -2.483 -0.582; H 1.430 -2.622 -2.092; H -0.269 -3.230 -2.089; H 4.100 0.867 0.103; H 3.218 1.828 1.309; H 3.819 0.212 1.732; H -2.557 3.319 -0.119; H -2.772 2.628 -1.744; H -1.266 3.470 -1.330; H 1.394 -4.981 3.187; H 0.273 -4.633 1.848; H -0.028 -3.958 3.470; H 2.713 -3.643 0.181; H 3.837 -3.848 1.543; H 3.696 -2.265 0.744; H 3.135 -2.730 4.381; H 1.738 -1.647 4.568; H 3.162 -1.104 3.651; H -2.062 3.367 4.003; H -2.497 1.645 3.909; H -2.805 2.717 2.520; H 1.773 1.374 3.661; H 0.939 2.580 4.669; H 0.411 0.882 4.700; H 1.274 3.340 1.268; H 0.408 4.410 2.395; H -0.379 3.890 0.887; H 2.544 3.604 -2.427; H 2.810 2.708 -0.913; H 1.194 3.360 -1.294; H 2.957 -0.396 -3.914; H 3.891 0.230 -2.531; H 3.744 1.196 -4.021; H -0.467 2.171 -3.675; H 0.248 0.906 -4.707; H 0.947 2.540 -4.689; H -3.132 1.186 -3.652; H -4.168 -0.073 -4.370; H -2.403 -0.157 -4.561; H -2.556 -3.054 -3.442; H -4.301 -2.908 -3.156; H -3.218 -3.360 -1.816; H -4.429 -1.013 -0.163; H -5.420 -0.449 -1.526; H -4.284 0.670 -0.738"}, "ZnC8H24N2SSi2 (the monomer)": {"search": "The learned potential OrbMol-v2 relaxed 40 shaken starts, with its groups turned and its ligands swung about the metal. DFT relaxed the shape that it has in the crystal's start, and the potential's lowest. They ended within 0.3 kJ/mol.", "net_unpaired_electrons": 0, "ligand_atoms_at_bonding_distance": "Zn has 1 C and 2 N", "dipole_D": 2.01, "structure_Å": "Zn -0.249 1.465 -0.252; S -0.203 -1.231 -0.071; Si 1.873 -0.584 -2.108; Si -1.323 -0.326 2.537; N 0.445 -0.225 -1.168; N -0.941 -0.114 0.846; C -0.165 3.400 -0.302; C -1.585 -1.984 -0.981; C 1.580 -2.055 -3.247; C 2.189 0.967 -3.114; C 3.346 -0.965 -1.001; C -2.067 1.309 3.072; C -2.565 -1.722 2.779; C 0.218 -0.713 3.546; H -1.072 3.845 0.134; H 0.701 3.764 0.274; H -0.062 3.764 -1.335; H -2.162 -1.159 -1.423; H -2.196 -2.561 -0.272; H -1.173 -2.644 -1.758; H 1.398 -2.979 -2.672; H 2.456 -2.240 -3.890; H 0.711 -1.886 -3.902; H 1.336 1.190 -3.775; H 3.085 0.853 -3.744; H 2.345 1.840 -2.460; H 3.578 -0.110 -0.346; H 4.248 -1.190 -1.594; H 3.146 -1.836 -0.357; H -2.338 1.289 4.139; H -2.977 1.537 2.495; H -1.357 2.138 2.920; H -3.479 -1.549 2.188; H -2.860 -1.812 3.837; H -2.143 -2.694 2.474; H 0.956 0.101 3.465; H 0.702 -1.639 3.196; H -0.022 -0.847 4.614"}}}, "run_times": ["r²SCAN single point on a molecule, to choose its spin, in VASP (76 atoms): 70 s on 32 vCPUs (Intel Xeon).", "rev-vdW-DF2 relaxation of a crystal and its cell in VASP (304 atoms): 4,036 s on 32 vCPUs (AMD EPYC).", "single points on a crystal, up to r²SCAN+rVV10, in VASP (304 atoms): 1,987 s on 32 vCPUs (Intel Xeon).", "single points on a crystal, up to PBE0, in VASP (304 atoms): 5,989 s on 32 vCPUs (AMD EPYC).", "rev-vdW-DF2 single point on a molecule in its crystal's shape, in VASP (76 atoms): 136 s on 32 vCPUs (AMD EPYC).", "a search of a molecule's shapes, with the learned potential OrbMol-v2, 3 runs (38 to 76 atoms): 131 to 294 s each on 8 vCPUs (AMD EPYC).", "rev-vdW-DF2 relaxation of a molecule in VASP, 2 runs (76 atoms): 887 to 997 s each on 32 vCPUs (AMD EPYC).", "single points on a molecule, up to r²SCAN+rVV10, in VASP (76 atoms): 739 s on 32 vCPUs (Intel Xeon).", "single points on a molecule, up to PBE0, in VASP (76 atoms): 1,212 s on 32 vCPUs (AMD EPYC).", "r²SCAN single point on a molecule, to choose its spin, in VASP (38 atoms): 48 s on 16 vCPUs (AMD EPYC).", "rev-vdW-DF2 relaxation of a molecule in VASP, 2 runs (38 atoms): 734 to 2,468 s each on 16 vCPUs (AMD EPYC).", "single points on a molecule, up to r²SCAN+rVV10, in VASP (38 atoms): 535 s on 16 vCPUs (Intel Xeon).", "single points on a molecule, up to PBE0, in VASP (38 atoms): 319 s on 16 vCPUs (AMD EPYC)."]}